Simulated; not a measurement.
{"formula": "ZrZn", "space_group": "Pnma", "property": "optical response and colour of a metal", "method": {"name": "r²SCAN", "program": "dft", "known_error": "In our tests on 21 metals, its reflectance near 633 nm missed the measured one by 4 percentage points in the median, but by 19 to 28 in copper, TiN and AuAl₂, and in an earlier test by 38 in VN."}, "notes": ["The spectrum is that of independent particles, without local fields or spin–orbit coupling. The free electrons' damping isn't calculated, but taken as 0.1 eV. The transitions between bands are smeared by 0.1 eV, and their lifetimes, which would smooth peaks and dips, are left out.", "A reflectance is a flat surface's at normal incidence, and the colour is that of its mirror reflection in daylight. They and ε are means over polarisations. The film is free-standing and has that mean ε, and the sunlight is AM1.5G. The sphere is far smaller than the wavelength, and a value for a range is a mean over photon energy.", "The lowest plasmon is taken as the first energy at which ε₁ rises through zero with an ε₂ under 2, or under 5 if that zero is sharp. The strongest peak of energy loss can lie far higher. Over 8 eV ε₁ often grazes zero, so the plasmon can be many eV wide, and another zero could have counted. Its energy hasn't been tested against measurement."], "values": {"unscreened_plasma_energy_of_free_electrons_eV": 2.63, "least_unscreened_plasma_energy_over_polarisations_eV": 2.46, "polarisation_of_plasmon_and_onset": "along a", "lowest_plasmon_eV": 14.99, "interband_onset_eV": null, "reflectance_percent": {"450 nm": 54, "550 nm": 52, "633 nm": 53, "650 nm": 53}, "permittivity_at_633_nm": {"ε1": 1.4, "ε2": 21}, "interband_ε2": {"0.5 eV": 76, "0.75 eV": 46, "1 eV": 27, "1.25 eV": 26, "1.5 eV": 27, "2 eV": 21, "3 eV": 12, "5 eV": 6.3}, "colour_CIELAB": {"L*": 78, "a*": 2, "b*": -1, "C*": 2}, "sunlight_absorbed_by_an_opaque_piece_percent": 44, "daylight_through_a_10_nm_film_percent": 23, "width_of_hyperbolic_range_eV": 0.0, "absorption_of_a_small_sphere_in_water_um2_per_um3": {"400 to 700 nm": 15, "700 to 1350 nm": 5.4}, "mean_interband_ε2_from_800_to_2500_nm": 37}, "structure": {"cell": {"a": 5.969, "b": 4.403, "c": 5.67}, "sites": [["Zr", "4c", 0.1472, 0.25, 0.1301], ["Zn", "4c", 0.0686, 0.25, 0.6272]], "relaxed_in": "r²SCAN", "starting_structure": "a calculated one from the Alexandria database"}, "ground_state": {"method": "r²SCAN", "program": "dft", "energy_above_hull_meV_per_atom": 48, "magnetic_order": "none"}, "notes_on_the_results": {"notes": ["The free electrons' plasma energy is 2.63 eV (2.9 along a, 2.6 along b and 2.5 along c). The plasmon is given for light polarised along a, where the crystal conducts best. That polarisation's ε₁ first rises through zero at 0.35 eV, but with an ε₂ of 102 that is too damped to count as a plasmon. The lowest zero that is sharp, or has little loss, is the plasmon at 14.99 eV.", "Up to 8 eV, the mean ε₂ of the transitions between bands has a local peak of 8.1 at 6.3 eV. For light polarised along a, the ε₂ of the transitions between bands is already over 1 at 0.3 eV, the lowest energy that is looked at, so no onset is given. A clear window, in which it stays under 1 just above the plasmon, is looked for only where the plasmon lies under 5 eV.", "At 633 nm, by axis, ε is −1.9 + 26i along a, 1.3 + 22i along b and 4.9 + 16i along c. Depending on the polarisation, it reflects 59% along a, 54% along b and 46% along c, a contrast of 13 points.", "The absorption of a small sphere of it in water has no strong, clear peak between 0.5 and 5 eV, but rises to 73 μm² per μm³ by 5 eV. The sphere's plasmon needs ε₁ near −3.5 and a small ε₂.", "From 1.51 eV to 2.79 eV, ε₁ is negative for one polarisation and positive for another, and that is the widest of several such stretches. But to count as hyperbolic it has to be larger in size than ε₂ in both, and no such range is 0.05 eV wide. Within that stretch it comes nearest at 2.16 eV, where ε is −3.8 + 22i along a, −0.41 + 19i along b and 4.1 + 18i along c.", "The remaining notes are on the crystal's structure and ground state.", "The crystal lies 48 meV per atom above another structure of this formula, a measured one (COD 1540230) in space group Pm-3m."]}, "run_times": {"this_property": ["r²SCAN single point with independent-particle optics (8 atoms, 420 k-points, 210-point k-mesh for the optics, 113 bands, k·p interpolation between the k-points): 69 s on 4 vCPUs (Intel Xeon)."]}}